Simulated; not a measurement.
{"formula": "GeV2O6", "space_group": "P-1", "property": "lattice thermal conductivity", "of": {"temperature_K": 300}, "method": {"name": "the phonons' Boltzmann equation with three-phonon, four-phonon and isotope scattering but none by spins, and wave-like tunnelling between branches, on forces from r²SCAN+U", "program": "The DFT code, phono3py 4.13 and FourPhonon 1.3, with our own scripts for the force constants", "known_error": "In our test of r²SCAN near 300 K on 44 crystals that are bonded in three dimensions, it lay typically 13% above single crystals' measured values and 50% above polycrystals', and one in ten was off by a factor of 2. None of those was a metal or a magnet, or held hydrogen."}, "notes": ["The conductivity is a mean over directions, for the perfect lattice as it is at 0 K, whether or not that survives to this temperature.", "The force constants were fitted to the forces in 158 randomly displaced supercells, with Born charges found by perturbation theory with PBEsol+U, on the crystal as relaxed in that, with a U of 2.4 eV on V.", "The forces are those of the ferromagnetic state that was calculated, at 0 K. Heat that the spins carry is left out, and so is their scattering of phonons. That scattering would lower the lattice's part, above all where the spins are disordered. In our test at 300 K, MnF₂, MnO and MnTe, and NiO and Fe₂O₃ with a U, came out at 0.7 to 1.4 times their measured conductivities, but Cr₂O₃ at 3.4 times.", "The strongest bonds set the cubic forces' share, which says little of a loosely held atom.", "The carriers' medians are weighted by the heat that each mode carries, and that of the free path needn't be the product of the other two. These medians follow whichever modes still carry the heat, so more scattering can raise them.", "The carriers' speed along a direction is only its part that way, and the figures that name no direction are of the mean.", "Branches are counted from the lowest at each wavevector.", "The phonons' mesh has 1,071 wavevectors, and a listed mode's share of the heat is that of all its equivalent wavevectors together. The modes nearest Γ also stand for the longer waves that the mesh misses, so their shares, and those of the lowest frequencies, depend on the mesh.", "Tunnelling between branches is in the conductivity, and is left out of the shares of the heat and of the medians.", "The crystal is taken as perfectly ordered, and any mixing of its elements on one kind of site, as in a solid solution, would usually lower the conductivity, and greatly if their masses differ widely.", "An element's sites are numbered in the order in which the structure lists them.", "The heat capacity and the diffusivity too are the vibrations' alone.", "Wavevectors q are in the reciprocal axes of the conventional cell.", "The remaining notes are on the crystal's structure and ground state.", "r²SCAN+U can choose the wrong magnetic order, or give one to a crystal that really has none.", "A U can give moments to a compound with one d electron that really has none, as it does the metal SrVO₃, and VO₂, whose ions really pair."], "caution": "The crystal's structure or ground state is in some doubt; see the notes after the results.", "values": {"conductivity_W_per_m_K": 14, "conductivity_by_axis_W_per_m_K": {"a": 22, "b": 9.0, "c": 11}, "principal_conductivities_W_per_m_K": [7.9, 11, 23], "isotopically_pure_conductivity_W_per_m_K": 14, "conductivity_in_100_nm_grains_W_per_m_K": 9.0, "conductivity_by_axis_within_one_100_nm_grain_W_per_m_K": {"a": 15, "b": 5.7, "c": 6.6}, "frequency_below_which_heat_is_carried_in_100_nm_grains_cm-1": {"50%": 140, "90%": 332}, "percent_of_heat_by_the_lowest_three_branches_in_100_nm_grains": 57, "lattice_thermal_diffusivity_mm2_per_s": 4.9, "isochoric_heat_capacity_MJ_per_m3_K": 2.86, "heat_carriers": {"median_free_path_nm": 35, "median_speed_km_per_s": 4.2, "median_lifetime_ps": 7.4, "percent_of_heat_capacity_that_carries_half_the_heat": 1.1}, "heat_carriers_along_the_best_direction": {"median_speed_km_per_s": 3.6, "median_lifetime_ps": 6.1, "percent_of_heat_capacity_that_carries_half_the_heat": 1.0}, "heat_carriers_along_the_worst_direction": {"median_speed_km_per_s": 2.4, "median_lifetime_ps": 7.7, "percent_of_heat_capacity_that_carries_half_the_heat": 0.7}, "frequency_below_which_heat_is_carried_cm-1": {"50%": 96, "90%": 280}, "percent_of_heat_by_frequency_cm-1": {"0 to 50": 20, "50 to 100": 32, "100 to 150": 17, "150 to 200": 10, "200 to 250": 8, "250 to 300": 5, "300 to 350": 3, "350 to 400": 2, "over 400": 4}, "percent_of_heat_by_branch": {"1": 21, "2": 25, "3": 26, "4": 6, "5": 5, "6": 4, "7 to 27": 14}, "modes_that_carry_the_most_heat": [{"branch": 3, "at": "q = (1/17, 0, 0)", "equivalent_wavevectors": 2, "frequency_cm-1": 66, "speed_km_per_s": 9.4, "lifetime_ps": 28, "percent_of_heat": 2.6}, {"branch": 3, "at": "q = (1/17, 0, 1/7)", "equivalent_wavevectors": 2, "frequency_cm-1": 81, "speed_km_per_s": 9.0, "lifetime_ps": 30, "percent_of_heat": 2.5}, {"branch": 2, "at": "q = (1/17, 0, 0)", "equivalent_wavevectors": 2, "frequency_cm-1": 38, "speed_km_per_s": 5.5, "lifetime_ps": 72, "percent_of_heat": 2.3}, {"branch": 2, "at": "q = (0, 0, 1/7)", "equivalent_wavevectors": 2, "frequency_cm-1": 34, "speed_km_per_s": 5.0, "lifetime_ps": 89, "percent_of_heat": 2.3}, {"branch": 3, "at": "q = (0, 1/9, 0)", "equivalent_wavevectors": 2, "frequency_cm-1": 50, "speed_km_per_s": 6.4, "lifetime_ps": 36, "percent_of_heat": 1.9}, {"branch": 3, "at": "q = (1/17, −1/9, 0)", "equivalent_wavevectors": 2, "frequency_cm-1": 84, "speed_km_per_s": 8.5, "lifetime_ps": 24, "percent_of_heat": 1.7}, {"branch": 3, "at": "q = (0, 0, 1/7)", "equivalent_wavevectors": 2, "frequency_cm-1": 53, "speed_km_per_s": 8.2, "lifetime_ps": 23, "percent_of_heat": 1.6}, {"branch": 1, "at": "q = (1/17, 0, 0)", "equivalent_wavevectors": 2, "frequency_cm-1": 24, "speed_km_per_s": 3.7, "lifetime_ps": 100, "percent_of_heat": 1.5}], "heat_capacity_weighted_anharmonic_linewidth_percent_of_frequency": 1.9, "cubic_forces_at_classical_thermal_displacements_percent_of_harmonic": 14, "four_phonon_percent_of_heat_carrying_phonons_scattering": 4, "tunnelling_percent_of_conductivity": 3}, "structure": {"cell": {"a": 2.872, "b": 4.644, "c": 7.082, "alpha": 87, "beta": 80.5, "gamma": 88.59}, "sites": [["Ge", "1a", 0, 0, 0], ["V", "2i", 0.327, 0.4679, 0.3147], ["O", "2i", 0.0678, 0.3112, 0.8108], ["O", "2i", 0.2268, 0.7052, 0.5499], ["O", "2i", 0.4414, 0.1736, 0.1258]], "relaxed_in": "r²SCAN+U (U = 1 eV on V)", "starting_structure": "a calculated one from the Alexandria database"}, "ground_state": {"method": "r²SCAN+U", "program": "dft", "energy_above_hull_meV_per_atom": 61, "magnetic_order": "ferromagnetic", "kind_of_order_is_decided_in_this_method": false}, "notes_on_the_results": {"notes": ["The direction of the lowest principal value lies 28° from the normal to a and c.", "The conductivity would be 4% higher without four-phonon scattering, and 1% lower in the relaxation-time approximation.", "Our own correction for the longest sound waves, which phono3py's mesh samples poorly, gives 13% of the conductivity.", "The grains' walls are taken to scatter every phonon. The conductivity in grains includes 0.46 W/(m K) of tunnelling, which was calculated again with the walls' scattering added to the modes' widths. The values by axis within one grain include tunnelling.", "Tunnelling isn't calculated again for the mean values without four-phonon scattering and with one isotope of each element, but is held at 0.45 W/(m K).", "By the fitted force constants, the lowest optical mode at Γ is 136 cm⁻¹, with 83% of its kinetic energy on O (44% on O1 and 34% on O3) and 17% on V; and the lowest mode of the waves that double the cell, at q = (0, 0, 1/2), is 49 cm⁻¹, moving the atoms mostly along b, with 33% of its kinetic energy on O (15% on O1 and 15% on O3), 34% on V and 33% on Ge. A mode can be low because its atoms are heavy, so these shares needn't show which atom is held most loosely.", "A separate calculation of its harmonic spectrum, by frozen waves, found no imaginary mode at its own wavevectors.", "The remaining notes are on the crystal's structure and ground state.", "The magnetic order is undecided, since the lowest states are too close to rank with confidence.", "The gap depends on the order: in r²SCAN+U and on the same k-points, another state, with opposed spins and no net moment, has a gap that is 0.18 eV wider."]}, "run_times": {"this_property": ["Drawing of randomly displaced supercells: 2 s on 4 vCPUs (Intel Xeon).", "r²SCAN+U single point, 63 runs (spin-polarised): from 22 s (27 atoms, 60 k-points) to 5.1 min (45 atoms, 48 k-points) on 16 vCPUs, summing to 77 min.", "r²SCAN+U single point, 18 runs (spin-polarised): from 4 s (27 atoms, 81 k-points) to 6 s (45 atoms, 72 k-points) on one H100 GPU, summing to 90 s.", "r²SCAN+U single point, 81 runs (spin-polarised): from 50 s (27 atoms, 60 k-points) to 24 min (45 atoms, 45 k-points) on 4 vCPUs, summing to 5.4 h.", "PBEsol+U single point, 5 runs (9 atoms, spin-polarised): from 5 s (56 k-points, light settings) to 17 s (416 k-points) on 4 vCPUs, summing to 47 s.", "PBEsol+U single point (9 atoms, 448 k-points, spin-polarised): 8 s on 16 vCPUs (AMD EPYC).", "PBEsol+U search for the lowest filling of the orbitals, 2 runs (9 atoms, 30 k-points, spin-polarised, light settings): 3 to 7 s each on 4 vCPUs (AMD EPYC).", "PBEsol+U relaxation (9 atoms, 200 k-points, spin-polarised, 10 steps): 51 s on 4 vCPUs (Intel Xeon 6975P-C).", "PBEsol+U single point with band energies, 2 runs (9 atoms, 416 k-points, spin-polarised): 17 s (bands at 30 k-points) and 36 s (bands at 680 k-points) on 4 vCPUs (Intel Xeon 6975P-C).", "PBEsol+U DFPT permittivity and Born charges with their ground state (9 atoms, 264 k-points, 288-point k-mesh for the field's response in a reduced basis, 576-point k-mesh for the sum of the electric susceptibility, spin-polarised): 99 s on 16 vCPUs (AMD EPYC).", "phono3py and FourPhonon, phonon Boltzmann transport with three-phonon scattering and randomly sampled four-phonon processes, after a fit of force constants to given forces (9 atoms, 1,071 three-phonon q-points): 8.9 min on 16 vCPUs (AMD EPYC).", "Together these used 45 vCPU-hours and 90 s of an H100."]}}